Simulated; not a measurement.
{"formula": "Sn2Te3", "space_group": "Pnma", "property": "refractive index and optical absorption", "method": {"name": "r²SCAN+rVV10 by independent particles, moved to HSE06's gap, without excitons, local fields, phonons or spin–orbit coupling", "program": "dft", "known_error": "In our tests on 54 crystals with direct gaps over 1.2 eV, it missed the refractive index measured below the gap by 3% on average, while Abbe numbers were about a quarter too high, and absorption near the edge was often only half the measured."}, "notes": ["Local fields, which are strong in a molecule or a molecular ion, would lower the index most along its bonds, and can halve the birefringence. If p, d or f levels of Te form a band edge, spin–orbit coupling mixes them, which can brighten a weak or forbidden transition, though not one that parity forbids, and can shrink the spread between polarisations.", "Coordinates of k are in the reciprocal axes of the conventional cell."], "caution": "The crystal's structure or ground state is in some doubt; see the notes after the results.", "values": {"refractive_index_at_long_wavelengths": 4.85, "electronic_permittivity": 23.5, "refractive_index_at_589_nm": 5.07, "refractive_index_at_589_nm_by_polarisation": {"along a": 5.31, "along b": 4.98, "along c": 4.99}, "birefringence_at_long_wavelengths": 0.691, "birefringence_at_589_nm": 0.326, "abbe_number": null, "onset_of_direct_absorption_at_1_per_μm_eV": 0.64, "onset_above_band_gap_eV": 0.2, "onset_of_direct_absorption_at_10_per_μm_eV": 1.25, "direct_absorption_at_589_nm_per_μm": 69, "efficiency_of_an_ideal_solar_cell_0.5_μm_thick_by_direct_absorption_percent": 10.6}, "structure": {"cell": {"a": 17.689, "b": 8.195, "c": 4.666}, "sites": [["Sn", "8d", 0.1102, 0.0194, 0.2353], ["Te", "4c", 0.0393, 0.25, 0.8097], ["Te", "4c", 0.2296, 0.25, 1.0042], ["Te", "4c", 0.3697, 0.25, 0.297]], "relaxed_in": "r²SCAN+rVV10", "starting_structure": "a calculated one from the Open Quantum Materials Database"}, "ground_state": {"method": "r²SCAN+rVV10", "program": "dft", "energy_above_hull_meV_per_atom": 103, "magnetic_order": "none"}, "notes_on_the_results": {"notes": ["Every transition is moved up by 0.16 eV, which makes the least direct gap 0.57 eV, as in HSE06. The band gap in HSE06 is 0.44 eV, and without phonons nothing is absorbed between the two.", "The transition across r²SCAN+rVV10's least direct gap, at a point near k = (0.09, 0, 0.44), is weak: its Kane energy 2|p|²/m is 0.16 eV, as a mean over polarisations (0.36 along a, 0.00 along b and 0.12 along c). The first transition at that point whose mean Kane energy is 1 eV or more lies 0.69 eV higher.", "Some polarisation reaches 1 per μm at 0.62 eV, and at 0.79 eV all of them do, a spread of 0.17 eV. By axis, it is first reached at 0.62 eV along a, 0.79 eV along b and 0.63 eV along c.", "Up to 8 eV, the mean ε₂, smoothed by 0.1 eV, has a peak of 32 at 2.1 eV.", "Light of 589 nm lies above the direct gap, so the index there is the real part of a complex one, which we haven't tested and which can change fast with the wavelength. The mean index doesn't rise from 656 nm to 486, where it is 5.64 and 4.01, so it has no Abbe number.", "Sunlight (AM1.5G) offers 66.8 mA/cm² above the band gap of 0.44 eV, of which a film 500 nm thick on a mirror, with no reflection at its front, absorbs 61.3 by direct transitions. With only the radiative loss of a perfect absorber with that gap, a film's efficiency would be 10.6%.", "Spin–orbit coupling, which is left out, narrows the band gap by 0.06 eV, but hardly changes the least direct one.", "The onsets share the error of HSE06's gap. In our tests on 27 semiconductors to which it gave under 1 eV, HSE06 missed the measured gap by 0.2 eV on average.", "The remaining notes are on the crystal's structure and ground state.", "Another structure of this formula, one from Alexandria in space group R-3m, lies 102 meV per atom below the crystal.", "The ground state's band edges weren't searched for again with spin–orbit coupling, so its gap with that may be too wide.", "In r²SCAN+rVV10, a gap as narrow as this crystal's is often half the real one, or less."]}, "run_times": {"this_property": ["HSE06 single point with band energies, 4 runs (20 atoms, 20 k-points): from 26 s (bands at 7 k-points) to 50 s (bands at 14 k-points) on 32 vCPUs, summing to 2.5 min.", "r²SCAN+rVV10 single point with independent-particle optics (20 atoms, 48 k-points, 12-point k-mesh for the optics, 268 bands, k·p interpolation between the k-points): 25 s on 16 vCPUs (AMD EPYC).", "r²SCAN+rVV10 single point with independent-particle optics (20 atoms, 48 k-points, 1 k-point for the optics, 27 empty bands): 18 s on 16 vCPUs (AMD EPYC).", "Together these used 92 vCPU-minutes."]}}